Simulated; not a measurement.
{"formula": "Sc5Zn4Ga", "space_group": "P4/mmm", "property": "Bader charges", "method": {"name": "r²SCAN, with Bader's analysis of the density", "program": "our DFT code", "known_error": "In our tests on over 100 crystals, our DFT code's and VASP's mean charges of an element differed by 0.01 e in the median, and by about 0.3 e at most, in perchlorates, where our DFT code's match a calculation with all the electrons."}, "notes": ["Sites are numbered by element in the order of the structure's list, and are given only where an element's atoms differ by 0.05 e or more.", "A Bader charge is not an oxidation state: in a salt it's usually smaller, and in an alloy it also counts how the atoms share the space.", "Our own script averages the atoms' charges, and gives any maximum of the density on a bond between two like atoms of a non-metal or metalloid to those atoms.", "Electrons between the atoms, as in an electride, count as an atom's unless the density has a maximum there."], "structure": {"cell": {"a": 3.333, "c": 16.648}, "sites": [["Sc", "1a", 0, 0, 0], ["Sc", "2g", 0, 0, 0.2], ["Sc", "2g", 0, 0, 0.3989], ["Zn", "2h", 0.5, 0.5, 0.1005], ["Zn", "2h", 0.5, 0.5, 0.2983], ["Ga", "1d", 0.5, 0.5, 0.5]], "relaxed_in": "r²SCAN", "starting_structure": "a calculated one from the Alexandria database"}, "values": {"mean_charges_e": {"Sc": 1.43, "Zn": -1.42, "Ga": -1.5}, "charges_of_unlike_sites_e": {"Zn1": -1.45, "Zn2": -1.39}, "mean_basin_volumes_Å3": {"Sc": 12.3, "Zn": 24.4, "Ga": 25.9}}, "ground_state": {"method": "r²SCAN", "program": "our DFT code", "energy_above_hull_meV_per_atom": 7, "magnetic_order": "none"}, "run_times": {"this_property": ["Our DFT code, r²SCAN single point with Bader charges (10 atoms, 484 k-points): 27 s on 4 vCPUs (AMD EPYC)."]}}